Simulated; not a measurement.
{"formula": "C12H15NOS", "space_group": "P-1", "property": "electric field gradients and quadrupole couplings", "method": {"name": "r²SCAN+rVV10", "program": "dft", "known_error": "In our tests on 74 crystals, 83 quadrupole couplings of various elements lay typically 10% from the measured ones, and within 25% four times in five, though small ones can be far off."}, "notes": ["The gradients are for atoms at rest. Vzz is the tensor's principal value of largest size. A coupling is the size of eQVzz/h, for the isotope's tabulated quadrupole moment Q (Stone, IAEA, INDC(NDS)-0833, 2021). A site's number counts its element's sites in the structure's order.", "Our tests had no ²H, and no ¹⁴N in a molecule. Where water or a CH₃, NH₃ or NH₄ group turns, a measured coupling is an average, and can be far smaller.", "The remaining notes are on the crystal's structure and ground state.", "In a crystal of molecules, the gap in r²SCAN+rVV10 was typically 35 to 45% narrower than by G₀W₀ in our tests."], "caution": "Some of these results are doubtful; see the notes after them.", "structure": {"cell": {"a": 7.769, "b": 7.655, "c": 10.144, "alpha": 111.36, "beta": 107.07, "gamma": 92.82}, "sites": [["C", "2i", 0.0096, 0.2702, 0.0354], ["C", "2i", 0.12, 0.155, 0.9634], ["C", "2i", 0.1532, 0.6913, 0.0408], ["C", "2i", 0.2358, 0.6912, 0.6283], ["C", "2i", 0.261, 0.5714, 0.9547], ["C", "2i", 0.2938, 0.1283, 0.064], ["C", "2i", 0.2864, 0.1811, 0.6212], ["C", "2i", 0.2842, 0.2113, 0.4937], ["C", "2i", 0.3847, 0.7252, 0.419], ["C", "2i", 0.3824, 0.7582, 0.2905], ["C", "2i", 0.4474, 0.2596, 0.4747], ["C", "2i", 0.4526, 0.1968, 0.7283], ["H", "2i", 0.0551, 0.3327, 0.157], ["H", "2i", 0.1073, 0.6647, 0.6466], ["H", "2i", 0.1218, 0.8329, 0.2372], ["H", "2i", 0.1554, 0.1954, 0.4076], ["H", "2i", 0.1606, 0.1412, 0.637], ["H", "2i", 0.1686, 0.4671, 0.8476], ["H", "2i", 0.2667, 0.0842, 0.148], ["H", "2i", 0.3054, 0.8357, 0.7047], ["H", "2i", 0.3176, 0.5849, 0.6461], ["H", "2i", 0.3447, 0.4981, 0.0166], ["H", "2i", 0.3558, 0.0219, -0.0031], ["H", "2i", 0.3525, 0.6589, 0.9299], ["H", "2i", 0.39, 0.2637, 0.1248], ["H", "2i", 0.4439, 0.2864, 0.3766], ["H", "2i", 0.4542, 0.1664, 0.8249], ["O", "2i", 0.0828, 0.0798, 0.8239], ["N", "2i", 0.2129, 0.7601, 0.192], ["S", "2i", 0.1728, 0.6683, 0.4368]], "relaxed_in": "r²SCAN+rVV10", "starting_structure": "a measured one from the Crystallography Open Database"}, "values": {"sites": {"C1": {"Vzz_1e21_V_per_m2": -0.166, "asymmetry": 0.89}, "C2": {"Vzz_1e21_V_per_m2": 4.25, "asymmetry": 0.38}, "C3": {"Vzz_1e21_V_per_m2": 3.36, "asymmetry": 0.97}, "C4": {"Vzz_1e21_V_per_m2": 2.7, "asymmetry": 0.06}, "C5": {"Vzz_1e21_V_per_m2": 0.86, "asymmetry": 0.88}, "C6": {"Vzz_1e21_V_per_m2": -0.46, "asymmetry": 0.43}, "C7": {"Vzz_1e21_V_per_m2": 3.05, "asymmetry": 0.13}, "C8": {"Vzz_1e21_V_per_m2": 2.83, "asymmetry": 0.14}, "C9": {"Vzz_1e21_V_per_m2": -2.28, "asymmetry": 0.2}, "C10": {"Vzz_1e21_V_per_m2": -2.37, "asymmetry": 0.31}, "C11": {"Vzz_1e21_V_per_m2": 2.37, "asymmetry": 0.28}, "C12": {"Vzz_1e21_V_per_m2": 2.37, "asymmetry": 0.38}, "H1": {"Vzz_1e21_V_per_m2": 2.89, "asymmetry": 0.14, "isotope": "2H", "quadrupole_coupling_size_MHz": 0.2, "highest_NQR_line_MHz": 0.157}, "H2": {"Vzz_1e21_V_per_m2": 2.78, "asymmetry": 0.05, "isotope": "2H", "quadrupole_coupling_size_MHz": 0.192, "highest_NQR_line_MHz": 0.147}, "H3": {"Vzz_1e21_V_per_m2": 2.74, "asymmetry": 0.19, "isotope": "2H", "quadrupole_coupling_size_MHz": 0.19, "highest_NQR_line_MHz": 0.151}, "H4": {"Vzz_1e21_V_per_m2": 2.85, "asymmetry": 0.07, "isotope": "2H", "quadrupole_coupling_size_MHz": 0.197, "highest_NQR_line_MHz": 0.151}, "H5": {"Vzz_1e21_V_per_m2": 2.84, "asymmetry": 0.05, "isotope": "2H", "quadrupole_coupling_size_MHz": 0.196, "highest_NQR_line_MHz": 0.149}, "H6": {"Vzz_1e21_V_per_m2": 2.78, "asymmetry": 0.03, "isotope": "2H", "quadrupole_coupling_size_MHz": 0.192, "highest_NQR_line_MHz": 0.146}, "H7": {"Vzz_1e21_V_per_m2": 2.78, "asymmetry": 0.02, "isotope": "2H", "quadrupole_coupling_size_MHz": 0.192, "highest_NQR_line_MHz": 0.145}, "H8": {"Vzz_1e21_V_per_m2": 2.79, "asymmetry": 0.04, "isotope": "2H", "quadrupole_coupling_size_MHz": 0.193, "highest_NQR_line_MHz": 0.147}, "H9": {"Vzz_1e21_V_per_m2": 2.76, "asymmetry": 0.02, "isotope": "2H", "quadrupole_coupling_size_MHz": 0.191, "highest_NQR_line_MHz": 0.144}, "H10": {"Vzz_1e21_V_per_m2": 2.84, "asymmetry": 0.03, "isotope": "2H", "quadrupole_coupling_size_MHz": 0.196, "highest_NQR_line_MHz": 0.149}, "H11": {"Vzz_1e21_V_per_m2": 2.86, "asymmetry": 0.01, "isotope": "2H", "quadrupole_coupling_size_MHz": 0.197, "highest_NQR_line_MHz": 0.149}, "H12": {"Vzz_1e21_V_per_m2": 2.8, "asymmetry": 0.02, "isotope": "2H", "quadrupole_coupling_size_MHz": 0.194, "highest_NQR_line_MHz": 0.146}, "H13": {"Vzz_1e21_V_per_m2": 2.78, "asymmetry": 0.01, "isotope": "2H", "quadrupole_coupling_size_MHz": 0.192, "highest_NQR_line_MHz": 0.145}, "H14": {"Vzz_1e21_V_per_m2": 2.95, "asymmetry": 0.08, "isotope": "2H", "quadrupole_coupling_size_MHz": 0.204, "highest_NQR_line_MHz": 0.157}, "H15": {"Vzz_1e21_V_per_m2": 2.91, "asymmetry": 0.06, "isotope": "2H", "quadrupole_coupling_size_MHz": 0.201, "highest_NQR_line_MHz": 0.154}, "O": {"Vzz_1e21_V_per_m2": -15.4, "asymmetry": 0.15, "isotope": "17O", "quadrupole_coupling_size_MHz": 9.54, "highest_NQR_line_MHz": 2.85}, "N": {"Vzz_1e21_V_per_m2": -6.36, "asymmetry": 0.61, "Vzz_axis": "at 89° to the line to its nearest atom, an H", "isotope": "14N", "quadrupole_coupling_size_MHz": 3.14, "highest_NQR_line_MHz": 2.84}, "S": {"Vzz_1e21_V_per_m2": -23.2, "asymmetry": 0.78, "isotope": "33S", "quadrupole_coupling_size_MHz": 38.9, "highest_NQR_line_MHz": 21.3}}}, "ground_state": {"method": "r²SCAN+rVV10", "program": "dft", "energy_above_hull_meV_per_atom": 148, "magnetic_order": "none"}, "notes_on_the_results": {"notes": ["By Löwdin's projections, N's p orbital along the axis of Vzz holds 1.57 electrons, and the two across it 1.25 each on average. These counts move charge from anions to cations, so they compare only between sites with like neighbours, and to about 0.03 electron. In our tests such counts followed large changes of a gradient, but not always those of about 10%.", "Where the asymmetry is near 1, Vzz's sign and axis say little.", "The remaining notes are on the crystal's structure and ground state.", "Its volume ends 5% smaller than in the measured structure from which it began. The calculation leaves out thermal and zero-point expansion."]}, "run_times": {"this_property": ["r²SCAN+rVV10 single point with electric field gradients (60 atoms, 84 k-points): 16 s on 16 vCPUs (AMD EPYC).", "r²SCAN+rVV10 single point (60 atoms, 84 k-points): 27 s on 16 vCPUs (AMD EPYC).", "Together these used 11 vCPU-minutes."]}}